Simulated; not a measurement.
{"formula": "YbCd(OH)2Br2", "space_group": "P3m1", "property": "Bader charges", "method": {"name": "r²SCAN+rVV10, with Bader's analysis of the density", "program": "our DFT code", "known_error": "In our tests on over 100 crystals, our DFT code's and VASP's mean charges of an element differed by 0.01 e in the median, and by about 0.3 e at most, in perchlorates, where our DFT code's match a calculation with all the electrons."}, "notes": ["Sites are numbered by element in the order of the structure's list, and are given only where an element's atoms differ by 0.05 e or more.", "A Bader charge is not an oxidation state: in a salt it's usually smaller, and in an alloy it also counts how the atoms share the space.", "Our own script averages the atoms' charges, and gives any maximum of the density on a bond between two like atoms of a non-metal or metalloid to those atoms.", "Electrons between the atoms, as in an electride, count as an atom's unless the density has a maximum there.", "The values leave out spin–orbit coupling.", "The remaining notes are on the crystal's structure and ground state.", "r²SCAN binds trivalent Yb too weakly, by about 0.6 eV for each Yb atom beyond its usual error, and divalent YbCl₂ by 0.4, in our tests against measurement.", "r²SCAN+rVV10 can give a metal moments that are too large, or that the real one lacks, and can choose the wrong order."], "caution": "The crystal's structure or ground state is in some doubt; see the notes after the results.", "values": {"mean_charges_e": {"Yb": 1.69, "Cd": 1.19, "O": -1.3, "H": 0.58, "Br": -0.72}, "charges_of_unlike_sites_e": {"O1": -1.38, "O2": -1.22, "Br1": -0.67, "Br2": -0.77}, "mean_basin_volumes_Å3": {"Yb": 15.3, "Cd": 17.3, "O": 15.6, "H": 2.3, "Br": 32.3}}, "structure": {"cell": {"a": 3.852, "c": 10.352}, "sites": [["Yb", "1a", 0, 0, 0], ["Cd", "1b", "1/3", "2/3", 0.4886], ["O", "1c", "2/3", "1/3", 0.0622], ["O", "1c", "2/3", "1/3", 0.5482], ["H", "1c", "2/3", "1/3", 0.1561], ["H", "1c", "2/3", "1/3", 0.642], ["Br", "1a", 0, 0, 0.3004], ["Br", "1b", "1/3", "2/3", 0.8124]], "relaxed_in": "r²SCAN+rVV10", "starting_structure": "a calculated one from the Open Quantum Materials Database"}, "ground_state": {"method": "r²SCAN+rVV10", "program": "our DFT code", "energy_above_hull_meV_per_atom": 67, "magnetic_order": "ferromagnetic", "kind_of_order_is_decided_in_this_method": false}, "notes_on_the_results": {"notes": ["The remaining notes are on the crystal's structure and ground state.", "The magnetic order is undecided, since the lowest states are too close to rank with confidence.", "r²SCAN puts ytterbium's filled 4f states too high, which often closes a gap, and then makes its magnetic order unreliable. In that functional the crystal's electrons nearly fill whole bands, so the real one may well be a semiconductor.", "Spin–orbit coupling takes the ground state's density of states at the Fermi level from 0.40 to 0.64 per eV per atom. So large a change may come from a sharp peak, and is then unreliable.", "Spin–orbit coupling takes the ground state's largest spin moment from 0.18 to 0.12 μB.", "Its moment on Yb probably comes from its 4f states lying too high, since divalent Yb has none."]}, "run_times": {"this_property": ["Our DFT code, r²SCAN+rVV10 single point with Bader charges (8 atoms, 960 k-points, spin-polarised): 36 s on 16 vCPUs (Intel Xeon)."]}}